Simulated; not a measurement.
{"formula": "Mg2CdSeS2", "space_group": "Cmc2_1", "property": "point defect", "of": {"defect": "interstitial H"}, "method": {"name": "HSE06 supercell at one k-point, with the atoms held where r²SCAN+rVV10 left them after a search in PBEsol, and corrected for its size", "program": "VASP 6.6.1, with our DFT code for the band gap and the permittivities, and pydefect 0.10.1 for the correction", "known_error": "Hydrogen's levels were 0.09 eV from measured ones on average in eight semiconductors, though in wide gaps it came out deep where a shallow state is also seen."}, "notes": ["Charges from +1 to −1 were calculated, in a supercell of 48 atoms whose images lie 9.7 Å apart. There, at one mean-value k-point, away from Γ, VASP relaxed ten defect structures with PBEsol, and then, with r²SCAN+rVV10, the best at each charge that the defect held. A relaxation stops, often at its first step in the second functional, once it is predicted to gain under 4 meV more in the first or 8 meV in the second, and that gain is counted. One that runs out of steps may have up to 50 meV left. The size correction (after Kumagai and Oba) uses a static permittivity of 7.0 to 7.7 by axis.", "Only its likeliest places were calculated, so a lower one may have been missed. Only the nearest neighbours are listed, so longer bonds may be left out.", "The remaining notes are on the crystal's structure and ground state.", "The gap in r²SCAN+rVV10 is typically 20 to 30% too narrow, by our tests."], "caution": "Some of these results are doubtful; see the notes after them.", "structure": {"cell": {"a": 12.379, "b": 7.112, "c": 6.644}, "sites": [["Mg", "8b", 0.1739, 0.1601, 0], ["Cd", "4a", 0, 0.3201, 0.4829], ["Se", "4a", 0, 0.3205, 0.8823], ["S", "8b", 0.1735, 0.1604, 0.3684]], "relaxed_in": "r²SCAN+rVV10", "starting_structure": "a calculated one from the Alexandria database"}, "values": {"host_band_gap_eV": 3.44, "stable_charges": [1, -1], "transition_levels": [{"charges": "+1/-1", "above_valence_band_eV": 2.31, "below_conduction_band_eV": 1.13}]}, "ground_state": {"method": "r²SCAN+rVV10", "program": "our DFT code", "energy_above_hull_meV_per_atom": 59, "magnetic_order": "none"}, "notes_on_the_results": {"notes": ["VASP then ran HSE06 on four of the defect's structures and on the perfect cell, with the atoms held. Those are the states that were stable in r²SCAN or might become so, and the hybrid hasn't tested any other charge. The valence-band top is the perfect cell's highest level, moved by r²SCAN's step from its k-point to the true top, and the gap of 3.4 eV is HSE06's by our DFT code.", "As the Fermi level rises through the gap, the defect's charge goes from +1 to −1. (+1/−1) lies 2.31 eV above the valence-band top and 1.13 eV below the conduction-band bottom. It takes more than one electron at once (negative U), and there the charge 0 lies 0.67 eV higher.", "Counting from the valence-band top, the study from r²SCAN+rVV10's energies, in the same gap, has (+1/−1) at 2.22 eV.", "At a charge of +1, it has 1 Se at 1.49 Å, and one Cd atom has moved 0.7 Å away from it. At a charge of −1, it has 2 Mg at 1.90 to 1.94 Å.", "HSE06 often makes so wide a gap too narrow, by a few tenths of an eV or, in the widest, by over 2 eV, so levels may lie further from one edge or both than is given, and one just inside the true gap may be missed."]}, "run_times": {"this_property": ["Our DFT code, r²SCAN single point, 2 runs (12 atoms): 8 s (36 k-points) and 43 s (128 k-points) on 4 vCPUs.", "Our DFT code, r²SCAN single point with band energies, 3 runs (12 atoms): from 18 s (36 k-points, bands at 4 k-points) to 36 s (36 k-points, bands at 63 k-points) on 4 vCPUs (Intel Xeon), summing to 77 s.", "Our DFT code, HSE06 single point with band energies (12 atoms, 36 k-points, bands at 1 k-point): 70 s on 16 vCPUs (Intel Xeon).", "Our DFT code, r²SCAN DFPT Γ-point phonons, permittivity and Born charges with their ground state (12 atoms, 72 k-points, further k-points of its own for the field's response): 35 s on 16 vCPUs (AMD EPYC).", "pydefect, finite-size charge corrections, 19 runs: 2 to 3 s each on 4 vCPUs, summing to 44 s.", "Its runs, timed or not, include those on the perfect crystal, and the semilocal search for the defect's structures."]}}